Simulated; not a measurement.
{"series": "A metal's adatom takes a ligand from the terrace and desorbs (the metal and its face: Ru on Ru(10-10); the element that it takes: F; the atoms of that element that it already has: 0; the atoms of that element on the cell's terrace: 1)", "what_changes": "its other ligands, which are O atoms", "about": "These values are gathered from the members' own records, and the series may have further members that aren't given here. A pair of members is compared in the methods that have both. The methods disagree on it if two put it in opposite orders, each by more than any stated margin, and it's otherwise too close to tell if one is within that margin. Signs are counted likewise. A percentage is null where the mean size is within the margin. Agreement between methods doesn't show that they're right.", "quantities": [{"quantity": "the barrier to the ligand's uptake, from the lowest earlier minimum, in eV", "methods_and_checks": ["Plane-wave PAW DFT on slabs in the DFT code, with no zero-point terms. A learned potential proposed the structures, r²SCAN+rVV10 converged them, and any other method is a single point on those. This sort of step hasn't been checked against measurements. In a related check of 14 measured bonds of H, O, Cl and I atoms to metals, r²SCAN+rVV10 overbound by a mean 12% (28% in the four with a halogen), where RPBE erred by 5%. The methods' agreement is therefore also counted without them. Each member's path starts from just one arrangement. So a difference of several tenths of an eV, or as much as a barrier itself, may only reflect the side from which the ligand comes, or a missed path."], "members": [{"member": "0", "note": "Its own record lists a doubt. The barrier's saddle is that of the approach across the terrace, with the new bond's atoms still 3.1 Å apart. Its path ends 0.35 eV above the lowest adsorbed product found.", "r²SCAN+rVV10": 0.21, "rev-vdW-DF2": 0.18, "RPBE": 0.12}, {"member": "1", "note": "Its own record lists a doubt. Its path ends 0.73 eV above the lowest adsorbed product found.", "r²SCAN+rVV10": 0.34, "rev-vdW-DF2": 0.42, "RPBE": 0.4}, {"member": "2", "note": "Its own record lists a doubt.", "r²SCAN+rVV10": 0.74, "rev-vdW-DF2": 0.7, "RPBE": 0.64}, {"member": "3", "note": "Its own record lists a doubt. It counts from a form of the surface 0.12 eV below the prepared one.", "r²SCAN+rVV10": 0.32, "rev-vdW-DF2": 0.29, "RPBE": 0.29}], "agreement": {"margin": 0.03, "rev-vdW-DF2 against r²SCAN+rVV10": {"on_each_member's_sign": {"agree": 4, "disagree": 0}, "on_each_pair's_order": {"agree": 5, "disagree": 0, "too_close_to_tell": 1}, "mean_difference": -0.005, "mean_absolute_difference_as_percent_of_the_mean_size": 11.2, "mean_absolute_difference_in_changes_between_members_as_percent_of_their_mean_size": 22.4}, "RPBE against r²SCAN+rVV10": {"on_each_member's_sign": {"agree": 4, "disagree": 0}, "on_each_pair's_order": {"agree": 5, "disagree": 0, "too_close_to_tell": 1}, "mean_difference": -0.04, "mean_absolute_difference_as_percent_of_the_mean_size": 17.4, "mean_absolute_difference_in_changes_between_members_as_percent_of_their_mean_size": 33.5}}}, {"quantity": "the reaction energy of the ligand's uptake, to the lowest adsorbed product found, in eV", "methods_and_checks": ["Plane-wave PAW DFT on slabs in the DFT code, with no zero-point terms. A learned potential proposed the structures, r²SCAN+rVV10 converged them, and any other method is a single point on those. This sort of step hasn't been checked against measurements. In a related check of 14 measured bonds of H, O, Cl and I atoms to metals, r²SCAN+rVV10 overbound by a mean 12% (28% in the four with a halogen), where RPBE erred by 5%. The methods' agreement is therefore also counted without them."], "members": [{"member": "0", "note": "Its own record lists a doubt.", "r²SCAN+rVV10": -0.3, "rev-vdW-DF2": -0.38, "RPBE": -0.49}, {"member": "1", "note": "Its own record lists a doubt.", "r²SCAN+rVV10": -0.39, "rev-vdW-DF2": -0.36, "RPBE": -0.32}, {"member": "2", "note": "Its own record lists a doubt.", "r²SCAN+rVV10": 0.56, "rev-vdW-DF2": 0.48, "RPBE": 0.37}, {"member": "3", "note": "Its own record lists a doubt. It counts from a form of the surface 0.12 eV below the prepared one.", "r²SCAN+rVV10": 0.03, "rev-vdW-DF2": 0.11, "RPBE": 0.19}], "agreement": {"margin": 0.03, "rev-vdW-DF2 against r²SCAN+rVV10": {"on_each_member's_sign": {"agree": 3, "disagree": 0, "too_close_to_tell": 1}, "on_each_pair's_order": {"agree": 5, "disagree": 0, "too_close_to_tell": 1}, "mean_difference": -0.0125, "mean_absolute_difference_as_percent_of_the_mean_size": 21.1, "mean_absolute_difference_in_changes_between_members_as_percent_of_their_mean_size": 18.6}, "RPBE against r²SCAN+rVV10": {"on_each_member's_sign": {"agree": 3, "disagree": 0, "too_close_to_tell": 1}, "on_each_pair's_order": {"agree": 5, "disagree": 1}, "mean_difference": -0.0375, "mean_absolute_difference_as_percent_of_the_mean_size": 47.7, "mean_absolute_difference_in_changes_between_members_as_percent_of_their_mean_size": 41.2}}}, {"quantity": "the desorption energy of the lowest adsorbed product found, in eV", "methods_and_checks": ["Plane-wave PAW DFT on slabs in the DFT code, with no zero-point terms. A learned potential proposed the structures, r²SCAN+rVV10 converged them, and any other method is a single point on those. This sort of step hasn't been checked against measurements. In a related check of 14 measured bonds of H, O, Cl and I atoms to metals, r²SCAN+rVV10 overbound by a mean 12% (28% in the four with a halogen), where RPBE erred by 5%. The methods' agreement is therefore also counted without them."], "members": [{"member": "0", "note": "Its own record lists a doubt.", "r²SCAN+rVV10": 6.24, "rev-vdW-DF2": 6.65, "RPBE": 5.6}, {"member": "1", "note": "Its own record lists a doubt.", "r²SCAN+rVV10": 6.35, "rev-vdW-DF2": 6.36, "RPBE": 5.01}, {"member": "2", "note": "Its own record lists a doubt.", "r²SCAN+rVV10": 6.13, "rev-vdW-DF2": 5.85, "RPBE": 4.45}, {"member": "3", "note": "Its own record lists a doubt.", "r²SCAN+rVV10": 7.67, "rev-vdW-DF2": 7.12, "RPBE": 5.23}], "agreement": {"margin": 0.03, "all methods but RPBE": {"on_each_member's_sign": {"agree": 4, "disagree": 0}, "on_each_pair's_order": {"agree": 5, "disagree": 1}}, "all methods": {"on_each_member's_sign": {"agree": 4, "disagree": 0}, "on_each_pair's_order": {"agree": 4, "disagree": 2}}, "rev-vdW-DF2 against r²SCAN+rVV10": {"on_each_member's_sign": {"agree": 4, "disagree": 0}, "on_each_pair's_order": {"agree": 5, "disagree": 1}, "mean_difference": -0.102, "mean_absolute_difference_as_percent_of_the_mean_size": 4.7, "mean_absolute_difference_in_changes_between_members_as_percent_of_their_mean_size": 67.0}, "RPBE against r²SCAN+rVV10": {"on_each_member's_sign": {"agree": 4, "disagree": 0}, "on_each_pair's_order": {"agree": 4, "disagree": 2}, "mean_difference": -1.52, "mean_absolute_difference_as_percent_of_the_mean_size": 23.1, "mean_absolute_difference_in_changes_between_members_as_percent_of_their_mean_size": 121.4}}}, {"quantity": "the reaction energy, to the product in the gas, in eV", "methods_and_checks": ["Plane-wave PAW DFT on slabs in the DFT code, with no zero-point terms. A learned potential proposed the structures, r²SCAN+rVV10 converged them, and any other method is a single point on those. This sort of step hasn't been checked against measurements. In a related check of 14 measured bonds of H, O, Cl and I atoms to metals, r²SCAN+rVV10 overbound by a mean 12% (28% in the four with a halogen), where RPBE erred by 5%. The methods' agreement is therefore also counted without them."], "members": [{"member": "0", "note": "Its own record lists a doubt.", "r²SCAN+rVV10": 5.94, "rev-vdW-DF2": 6.27, "RPBE": 5.11}, {"member": "1", "note": "Its own record lists a doubt.", "r²SCAN+rVV10": 5.96, "rev-vdW-DF2": 6.0, "RPBE": 4.69}, {"member": "2", "note": "Its own record lists a doubt.", "r²SCAN+rVV10": 6.69, "rev-vdW-DF2": 6.33, "RPBE": 4.83}, {"member": "3", "note": "Its own record lists a doubt. It counts from a form of the surface 0.12 eV below the prepared one.", "r²SCAN+rVV10": 7.7, "rev-vdW-DF2": 7.24, "RPBE": 5.42}], "agreement": {"margin": 0.03, "all methods but RPBE": {"on_each_member's_sign": {"agree": 4, "disagree": 0}, "on_each_pair's_order": {"agree": 5, "disagree": 0, "too_close_to_tell": 1}}, "all methods": {"on_each_member's_sign": {"agree": 4, "disagree": 0}, "on_each_pair's_order": {"agree": 4, "disagree": 1, "too_close_to_tell": 1}}, "rev-vdW-DF2 against r²SCAN+rVV10": {"on_each_member's_sign": {"agree": 4, "disagree": 0}, "on_each_pair's_order": {"agree": 5, "disagree": 0, "too_close_to_tell": 1}, "mean_difference": -0.113, "mean_absolute_difference_as_percent_of_the_mean_size": 4.5, "mean_absolute_difference_in_changes_between_members_as_percent_of_their_mean_size": 46.1}, "RPBE against r²SCAN+rVV10": {"on_each_member's_sign": {"agree": 4, "disagree": 0}, "on_each_pair's_order": {"agree": 4, "disagree": 1, "too_close_to_tell": 1}, "mean_difference": -1.56, "mean_absolute_difference_as_percent_of_the_mean_size": 23.7, "mean_absolute_difference_in_changes_between_members_as_percent_of_their_mean_size": 82.2}}}]}